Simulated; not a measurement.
{"material": "amorphous Hf₇₀Si₃₀ oxide", "nominal_atomic_percent": {"Hf": 23.33, "O": 66.67, "Si": 10.0}, "how_its_cells_were_made": "The learned potential PET-MAD-S 1.6 cooled 6 melts of about 100 atoms (starting temperature 4000 to 4400 K) at 88 to 98 K/ps, with its pressure corrected to DFT's, to 45% of their starting temperature, and then to 300 K in a few ps. VASP, in r²SCAN+rVV10 without spin, then relaxed each glass's atoms and volume at 0 K. Springs kept the hot anions from pairing. So fast a quench leaves more disorder than a real glass has, and the composition may really crystallise or unmix.", "cell": "Number 1 of 6. One cell's values scatter about the glass's.", "atoms_in_the_cell": {"Hf": 23, "O": 66, "Si": 10}, "structure": {"method": "A learned potential's quench, last relaxed in r²SCAN+rVV10 by our DFT code.", "cubic_cell_side_angstrom": 10.874, "positions_angstrom": {"Hf": [[6.64, 10.31, 5.1], [3.73, 5.37, 1.84], [10.51, 1.55, 3.56], [7.55, 2.19, 2.25], [3.03, 10.02, 10.16], [2.98, 10.75, 4.86], [5.09, 8.62, 7.41], [5.13, 3.07, 4.71], [10.02, 4.74, 3.76], [9.08, 6.87, 0.82], [5.27, 8.84, 2.67], [5.07, 4.25, 7.53], [5.38, 6.44, 4.98], [3.72, 3.05, 10.46], [8.35, 10.03, 1.25], [9.35, 1.01, 9.13], [3.33, 6.46, 9.09], [1.61, 8.29, 6.82], [6.88, 4.56, 10.29], [8.24, 7.49, 3.98], [2.04, 2.71, 5.57], [6.09, 1.19, 8.29], [8.62, 5.55, 6.87]], "O": [[1.97, 7.01, 2.41], [5.56, 2.97, 9.34], [3.49, 4.47, 8.9], [4.33, 4.94, 3.67], [0.21, 1.43, 8.28], [0.3, 4.83, 2.12], [7.43, 10.84, 9.45], [8.98, 2.89, 9.51], [7.48, 3.21, 0.65], [0.37, 3.87, 10.47], [8.59, 8.55, 10.42], [7.0, 4.92, 8.2], [3.97, 7.65, 3.87], [6.41, 8.73, 0.81], [9.13, 8.45, 2.19], [8.97, 0.56, 2.6], [1.72, 7.2, 5.14], [0.02, 9.25, 6.29], [10.12, 4.76, 8.05], [2.12, 9.41, 3.66], [9.25, 7.41, 7.42], [1.27, 0.89, 4.5], [0.48, 2.21, 1.8], [9.69, 6.22, 5.05], [2.59, 6.34, 0.09], [4.51, 6.59, 7.13], [3.52, 1.9, 4.48], [1.68, 7.0, 8.24], [4.63, 7.17, 1.41], [7.0, 1.55, 5.0], [9.05, 3.09, 3.21], [7.94, 1.57, 7.45], [5.32, 6.64, 9.81], [5.75, 8.49, 5.55], [8.4, 9.17, 5.52], [4.24, 10.09, 1.21], [7.1, 9.51, 3.3], [2.59, 1.37, 9.58], [9.12, 9.84, 8.07], [4.41, 1.8, 0.93], [5.31, 2.38, 6.84], [7.31, 6.56, 5.59], [6.79, 8.48, 8.41], [3.82, 8.59, 9.09], [1.94, 8.91, 0.45], [2.48, 3.83, 1.08], [4.84, 10.45, 4.04], [3.39, 3.97, 6.15], [6.38, 7.1, 3.31], [9.57, 0.16, 10.86], [8.95, 5.26, 10.34], [0.5, 3.43, 4.54], [7.05, 6.23, 0.63], [5.69, 10.59, 6.99], [2.42, 1.17, 6.88], [5.96, 2.91, 2.99], [8.82, 6.0, 2.65], [8.55, 3.73, 5.83], [9.57, 1.31, 5.36], [4.95, 0.2, 9.87], [5.88, 4.61, 5.71], [3.24, 9.36, 6.36], [1.71, 10.1, 8.57], [4.91, 4.51, 0.52], [0.09, 7.05, 0.42], [6.66, 0.49, 1.25]], "Si": [[1.57, 7.39, 0.83], [8.31, 2.13, 5.91], [1.69, 0.83, 8.29], [9.93, 4.21, 9.54], [2.36, 7.83, 3.81], [7.94, 9.29, 9.13], [0.81, 3.64, 1.16], [5.17, 0.44, 0.64], [9.42, 8.86, 6.77], [5.85, 7.27, 0.32]]}}, "density": {"method": "The volume that VASP's r²SCAN+rVV10 gave after the learned potential's quench.", "known_error": "It was 4% from the measured density (root mean square) in 45 oxide glasses and dense films.", "g_per_cm3": 7.03}, "thermal_conductivity": {"method": "Calculated by the harmonic theory of Allen and Feldman, in r²SCAN+rVV10 without spin, by our plane-wave PAW DFT code. That relaxed the cell's atoms again at its volume, to 0.003 eV/Å, and found its force constants by perturbation theory, at 500 eV and Γ. They were interpolated to 4×4×4 wavevectors, with the long-ranged forces of the Born charges. A mode's diffusivity sums its couplings to the others by the heat flux, and we gave that sum's delta function a Gaussian's standard deviation of 1.2 meV, which is four spacings of the lower half of the modes. The modes have Bose–Einstein statistics, and the structure is frozen at every temperature. Anharmonicity, the long free paths of sound waves, any electrons' heat and a film's interfaces are left out.", "known_error": "It usually reads low, and it failed its check on films. For about 55 bulk oxide glasses at room temperature, it gave a median 0.8 of the measured value, and 0.65 to 1.1 for eight in ten. About a quarter of those were measured as diffusivities, which we multiplied by our own heat capacities. For 19 oxide and nitride films the median was 0.8 too, but that range was 0.5 to 1.6, and it predicted the changes between one laboratory's films no better than assuming none. In–Zn and In–Ga–Zn oxides read 0.45 to 0.75, and no oxide of Hf or Zr could be checked. Other temperatures are nearly unchecked, and the cold values can be much lower still, as Si₃N₄'s was at 100 K.", "cautions": ["Some of these results are doubtful; see the notes after them."], "at_300_k_w_per_m_k": 0.654, "along_x_y_and_z_at_300_k_w_per_m_k": [0.586, 0.68, 0.696], "by_temperature_w_per_m_k": {"100 K": 0.334, "150 K": 0.451, "200 K": 0.539, "250 K": 0.605, "300 K": 0.654, "400 K": 0.719, "500 K": 0.757, "600 K": 0.781}, "notes_on_the_results": {"cautions": ["In this cell, some interpolated modes away from Γ are imaginary, and are left out."]}}, "dielectric_response": {"method": "Perturbation theory in r²SCAN+rVV10 by our DFT code, on a shifted 2×2×2 mesh, with the ions' part from the harmonic modes at Γ. One soft mode can dominate that part in a cell.", "known_error": "These weren't themselves checked against measurements. In 356 oxide cells both constants were a median 2% above those of a method in VASP, whose static constant erred by about 25% against measured oxides. That one was 1.6 to 1.8 times too high for five of nine films with much La or Zr, and only 0.4 to 0.6 of the four highest measured constants, those of Nb₂O₅, SrTa₂O₆, LaLuO₃ and a bismuth borate.", "electronic_dielectric_constant": 3.58, "static_dielectric_constant": 14.7, "mean_born_charges_e": {"Hf": 4.82, "O": -2.21, "Si": 3.51}}, "run_times": ["r²SCAN+rVV10 relaxation, perturbation theory with a field and Allen–Feldman sums in our DFT code (99 atoms): 905 s on 16 vCPUs (AMD EPYC)."]}